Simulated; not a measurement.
{"formula": "Ce2Rh3Si5", "space_group": "Ibam", "property": "relaxed structure and formation energy", "method": {"name": "r²SCAN", "program": "dft", "known_error": "On alloys and other crystals with few anions or none in our tests, it missed measured formation enthalpies by 0.05 eV per atom and volumes by 1.5% on average."}, "notes": ["A learned potential took the relaxation's first steps, and DFT finished it. No distortion of lower symmetry was looked for, except any that an order of spins or orbitals brings, so the crystal may be unstable against one.", "The hull is built from a list of measured and predicted phases of these elements, in the same method. Most of those were relaxed by a learned potential and then loosely by DFT, which in a few left the potential's cell as it was.", "In our tests the cohesive energies of 22 transition metals missed by 0.4 eV per atom on average, and a compound carries its elements' errors in proportion.", "The states at the Fermi level are averaged over about 0.1 eV.", "A label such as Rh1 counts that element's sites, in the structure's order.", "The formation energy is relative to fcc Ce, fcc Rh and diamond Si.", "Our list of phases has no other structure of this formula, so none was compared.", "r²SCAN leaves the 4f electron of trivalent Ce at the Fermi level, which can make an insulator a metal. A partly filled 4f shell has several states in r²SCAN, and a calculation can end in one that is up to 0.1 eV per atom above the lowest.", "r²SCAN can give a metal moments that are too large, or that the real one lacks, and can choose the wrong order.", "The moment on Ce is the spin alone, without the orbital moment, which opposes the spin and is usually larger."], "values": {"formation_energy_eV_per_atom": -1.01, "energy_above_hull_meV_per_atom": 0, "cohesive_energy_eV_per_atom": 5.77, "band_gap_eV": 0.0, "states_at_fermi_level_per_eV_per_atom": 0.63, "unenhanced_sommerfeld_coefficient_mJ_per_K2_per_mol_of_atoms": 1.49, "density_g_per_cm3": 7.16, "volume_Å3_per_atom": 16.91, "magnetic_order": "antiferromagnetic", "kind_of_order_is_decided_in_this_method": true, "net_moment_μB_per_formula_unit": 0.0, "dimensions_of_bonding": 3, "is_polar": false, "nearest_neighbours_Å": {"Rh–Si": 2.38, "Ce–Si": 3.03}, "neighbours": {"Ce": "10 Si at 3.03 to 3.23 Å and 7 Rh at 3.12 to 3.40 Å", "Rh1": "6 Si (4 at 2.44 and 2 at 2.64 Å), 2 Rh at 2.92 Å and 4 Ce at 3.40 Å", "Rh2": "5 Si (1 at 2.38, 2 at 2.43 and 2 at 2.44 Å) and 5 Ce at 3.12 to 3.40 Å", "Si1": "4 Rh at 2.44 Å, 2 Si at 2.92 Å and 4 Ce at 3.12 Å", "Si2": "3 Rh (2 at 2.43 and 1 at 2.64 Å), 2 Si at 2.51 Å and 4 Ce (2 at 3.19 and 2 at 3.23 Å) [3 more Si at 2.92 to 3.21 Å]", "Si3": "3 Rh (1 at 2.38 and 2 at 2.44 Å), 2 Si at 2.51 Å and 4 Ce (1 at 3.03, 2 at 3.15 and 1 at 3.16 Å)"}, "lowest_mixture_of_other_formulas": [{"formula": "CeRhSi3", "space_group": "I4mm", "share_of_atoms": 0.5, "formation_energy_eV_per_atom": -0.852, "structure_is_from": "the Materials Project"}, {"formula": "CeRh2Si2", "space_group": "I4/mmm", "share_of_atoms": 0.5, "formation_energy_eV_per_atom": -1.126, "structure_is_from": "the Materials Project"}], "energy_above_that_mixture_meV_per_atom": -20}, "measured": ["Measurements find no magnetic order, down to 1.72 K, by magnetic susceptibility, on a polycrystal (Kaczorowski et al., arXiv:1004.4731, 2010).", "The measured valence of the f ion is 3.22, at 5 K, by x-ray absorption spectroscopy, on a powder (Kaczorowski et al., arXiv:1004.4731, 2010).", "The measured Debye temperature is 375 K, from the low-temperature heat capacity, on a polycrystal (Kaczorowski et al., arXiv:1004.4731, 2010).", "The measured Sommerfeld coefficient is 47 mJ/K² per mole of formula units, below about 12 K, from the heat capacity, on a polycrystal (Kaczorowski et al., arXiv:1004.4731, 2010).", "Measured: Sommerfeld coefficient 4.7 mJ/(K² mol of atoms) (below about 12 K, from the heat capacity, on a polycrystal)."], "structure": {"cell": {"a": 9.911, "b": 11.698, "c": 5.835}, "sites": [["Ce", "8j", 0.2314, 0.3689, 0], ["Rh", "4a", 0, 0, 0.25], ["Rh", "8j", 0.1115, 0.6382, 0], ["Si", "4b", 0.5, 0, 0.25], ["Si", "8g", 0, 0.2257, 0.25], ["Si", "8j", 0.1513, 0.1076, 0]], "relaxed_in": "r²SCAN", "before_relaxation": {"source": "a calculated one from the Materials Project", "space_group": "Ibam", "cell": {"a": 9.959, "b": 11.65, "c": 5.861}, "sites": [["Ce", "8j", 0.2317, 0.3678, 0], ["Rh", "4a", 0, 0, 0.25], ["Rh", "8j", 0.1118, 0.6383, 0], ["Si", "4b", 0.5, 0, 0.25], ["Si", "8g", 0, 0.225, 0.25], ["Si", "8j", 0.1526, 0.1072, 0]]}}, "notes_on_the_results": {"notes": ["The relaxed crystal is itself among the listed phases, one from the Materials Project, and the Materials Project or the COD lists a sample in its space group."]}, "run_times": {"relaxation_and_ground_state": ["r²SCAN single point (20 atoms, 32 k-points, spin-polarised): 2.8 min on 4 vCPUs (AMD EPYC).", "r²SCAN single point, 14 runs: from 23 s (20 atoms, 144 k-points, light settings) to 11 min (20 atoms, 288 k-points, spin-polarised) on 16 vCPUs (AMD EPYC), summing to 64 min.", "r²SCAN single point (40 atoms, 144 k-points, spin-polarised): 7.2 min on 32 vCPUs (AMD EPYC).", "r²SCAN relaxation, 2 runs (spin-polarised, 5 steps): 4.3 min (20 atoms, 144 k-points) and 12 min (40 atoms, 60 k-points) on 16 vCPUs (AMD EPYC).", "r²SCAN single point with band energies (40 atoms, 144 k-points, bands at 87 k-points, spin-polarised): 9.1 min on 32 vCPUs (AMD EPYC).", "Together these used 30 vCPU-hours."]}}